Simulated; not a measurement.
{"formula": "Ti3Pd4Sb4", "space_group": "I-42m", "property": "Bader charges", "method": {"name": "r²SCAN, with Bader's analysis of the density", "program": "our DFT code", "known_error": "In our tests on over 100 crystals, our DFT code's and VASP's mean charges of an element differed by 0.01 e in the median, and by about 0.3 e at most, in perchlorates, where our DFT code's match a calculation with all the electrons."}, "notes": ["Sites are numbered by element in the order of the structure's list, and are given only where an element's atoms differ by 0.05 e or more.", "A Bader charge is not an oxidation state: in a salt it's usually smaller, and in an alloy it also counts how the atoms share the space.", "Our own script averages the atoms' charges, and gives any maximum of the density on a bond between two like atoms of a non-metal or metalloid to those atoms.", "The values leave out spin–orbit coupling."], "caution": "The crystal's structure or ground state is in some doubt; see the notes after the results.", "structure": {"cell": {"a": 6.179, "c": 12.173}, "sites": [["Ti", "2a", 0, 0, 0], ["Ti", "4d", 0, 0.5, 0.25], ["Pd", "8i", 0.2358, 0.2358, 0.1293], ["Sb", "4c", 0, 0.5, 0], ["Sb", "4e", 0, 0, 0.2635]], "relaxed_in": "r²SCAN", "starting_structure": "a calculated one from the Open Quantum Materials Database"}, "values": {"mean_charges_e": {"Ti": 1.49, "Pd": -1.02, "Sb": -0.09}, "charges_of_unlike_sites_e": {"Sb1": -0.16, "Sb2": -0.03}, "mean_basin_volumes_Å3": {"Ti": 11.3, "Pd": 22.3, "Sb": 27.3}}, "ground_state": {"method": "r²SCAN", "program": "our DFT code", "energy_above_hull_meV_per_atom": 0, "magnetic_order": "none"}, "notes_on_the_results": {"notes": ["The remaining notes are on the crystal's structure and ground state.", "Without spin–orbit coupling, a narrow gap in r²SCAN of a compound of Sb, Te, Hg or Tl can be too wide as well as too narrow."]}, "run_times": {"this_property": ["Our DFT code, r²SCAN single point with Bader charges (11 atoms, 200 k-points): 37 s on 4 vCPUs (AMD EPYC)."]}}